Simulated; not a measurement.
{"formula": "MnSn2F11", "space_group": "C2", "property": "orbital make-up of the electronic states", "method": {"name": "r²SCAN+U (U = 1.7 eV on Mn), with Löwdin's projections of the states", "program": "our DFT code", "known_error": "In our tests on eleven compounds of Cr to Ni, VASP's U, which acts on other orbitals than our DFT code's, gave the d states 1 to 9 points more of the valence edge, in one made the lowest empty state another band's, and moved the d states' centre up by up to 0.4 eV and the anion's p down by up to 0.6 in the five where those were compared, while another choice of orbitals often changes a share by 10 to 60% of itself."}, "notes": ["Our DFT code projects the states on free atoms' orbitals, made orthogonal by Löwdin's method, and our own script averages over energy, so counts and shares are approximate.", "A shell's centre is the mean energy of the middle 80% of its filled states, over all its element's atoms, and its marks are the means around their 10% and 90% points. Its count includes its share of the bonds, so a formally empty shell has one too.", "What a shell has below the lowest energy that is counted, as in the 2s bands of N, O and F, is left out, so its count can be short.", "Energies are from the valence-band top, and states are counted down to −12 eV, or −17 for Sn 5s. A shell may have gaps between its marks, so its centre is a mean and needn't be a level. Weight in a distant band can pull a mark far out, and the centre too.", "The U lowers the filled states of the shell that it acts on and raises the empty ones, so these figures depend on its size.", "The shares of the highest filled and the lowest empty state are means over any states that are degenerate with them. Those within 0.3 eV can differ, since a flatter band nearby can outweigh that state.", "The rest of the states lies in shells that aren't named, such as most elements' outer s, or in no orbital, as between the atoms. Most metals' empty p shells aren't projected on, so their neighbours' counts and shares take in part of that weight.", "These states are calculated without spin–orbit coupling, which would split Sn 5p.", "The remaining notes are on the crystal's structure and ground state.", "In our tests on five chlorides and bromides, the gap in r²SCAN with a U was up to 1.5 eV too narrow. We have tested no fluoride, whose gap may be several eV too narrow.", "r²SCAN+U can choose the wrong magnetic order, or give one to a crystal that really has none."], "caution": "The crystal's structure or ground state is in some doubt; see the notes after the results.", "values": {"filled_shells": {"Mn 3d": {"electrons_per_atom": 4.7, "centre_eV": -3.45, "lower_mark_eV": -5.6, "upper_mark_eV": -0.6}, "Sn 5s": {"electrons_per_atom": 0.5, "centre_eV": -7.07, "lower_mark_eV": -8.0, "upper_mark_eV": -3.9}, "Sn 5p": {"electrons_per_atom": 0.7, "centre_eV": -4.6, "lower_mark_eV": -6.3, "upper_mark_eV": -2.1}, "F 2p": {"electrons_per_atom": 5.6, "centre_eV": -2.85, "lower_mark_eV": -5.5, "upper_mark_eV": -1.0}}, "shares_within_0.3_eV_of_the_valence_band_top_percent": {"Mn 3d": 49, "F 2p": 47, "Sn 5p": 1, "Sn 5s": 1, "the rest": 3}, "shares_within_0.3_eV_of_the_conduction_band_bottom_percent": {"Mn 3d": 64, "F 2p": 24, "Sn 5s": 4, "Sn 5p": 1, "the rest": 6}, "shares_of_the_highest_filled_state_percent": {"F 2p": 48, "Mn 3d": 48, "Sn 5s": 1, "the rest": 3}, "shares_of_the_lowest_empty_state_percent": {"Mn 3d": 64, "F 2p": 20, "Sn 5s": 6, "Sn 5p": 2, "the rest": 8}, "other_spins_edge_below_the_valence_band_top_eV": 0.37, "other_spins_edge_above_the_conduction_band_bottom_eV": 2.13, "top_and_bottom_have_opposite_spins": false}, "structure": {"cell": {"a": 13.084, "b": 7.839, "c": 9.233, "beta": 131.18}, "sites": [["Mn", "2a", 0, 0, 0], ["Mn", "2b", 0, 0.3288, 0.5], ["Sn", "4c", 0.2304, 0.7888, 0.9376], ["Sn", "4c", 0.2494, 0.4886, 0.4442], ["F", "4c", 0.0547, 0.7025, 0.7313], ["F", "4c", 0.0784, 0.4929, 0.1918], ["F", "4c", 0.0906, 0.0059, 0.2569], ["F", "4c", 0.1064, 0.1267, 0.5224], ["F", "4c", 0.1022, 0.3284, 0.7626], ["F", "4c", 0.1132, 0.1912, 0.0254], ["F", "4c", 0.1396, 0.8472, 0.0481], ["F", "4c", 0.1434, 0.465, 0.5383], ["F", "4c", 0.1982, 0.8578, 0.6933], ["F", "4c", 0.2147, 0.7411, 0.467], ["F", "4c", 0.2522, 0.5464, 0.0527]], "relaxed_in": "r²SCAN+U (U = 1.7 eV on Mn)", "starting_structure": "a calculated one from the Alexandria database"}, "ground_state": {"method": "r²SCAN+U", "program": "our DFT code", "energy_above_hull_meV_per_atom": 67, "magnetic_order": "ferromagnetic"}, "notes_on_the_results": {"notes": ["The remaining notes are on the crystal's structure and ground state.", "The electrons with a U may settle in several states, and this is the lowest that a search found in this cell."]}, "run_times": {"this_property": ["Our DFT code, r²SCAN+U single point with density of states (28 atoms, 5×5×5 k-mesh, 10×10×10 k-mesh for the density of states, spin-polarised): 7.4 min on 16 vCPUs (AMD EPYC)."]}}